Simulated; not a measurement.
{"material": "amorphous Si₆₇Al₃₃ oxynitride with 32% N", "family": "silicate, aluminate and oxynitride glasses", "design": {"Al": 33, "Mg": 0, "Sr": 0, "La": 0, "Y": 0, "Sc": 0, "Ta": 0, "Ti": 0, "nitrogen": 32}, "nominal_atomic_percent": {"Si": 25.95, "Al": 12.78, "O": 41.66, "N": 19.61}, "method": "A learned potential (a NEP fitted to r²SCAN) cooled 16 melts of about 401 atoms from 3966 K at 7 K/ps in LAMMPS. Anions were kept from pairing in the melts, and any percentage of N in the name is of the anions. The densities and neighbours are the potential's, at 300 K, over the 16 that stayed amorphous. The mean coordination counts the anions around a cation, which lie within 2.4 Å of Al and 2.1 Å of Si, or 0.1 Å more for nitrogen. The neighbours are counted in the same way. The rest are means over small cells, which the potential quenched faster. r²SCAN in the DFT code relaxed the atoms without spin, in a cell whose volume the potential had set, and HSE06 was run on the result. A gap lies between a cell's highest filled and lowest empty levels at Γ, so tail and defect states count. The formation energy is from the elements' crystals and O₂ and N₂ molecules, with no correction. The quench is many orders of magnitude faster than any real melt's, and the glass has no hydrogen or pores, so a deposited film may be denser or lighter. This composition may crystallise, unmix or lose nitrogen when it is really melted.", "check_against_measurements": {"summary": "This method's density was compared with 56 measurements on bulk silicate, aluminate and oxynitride glasses, of which 23 were new after the potential's last refit. It was 4% low on average and 11% low at worst, in the only glass with Ta, and a change between two glasses was off by 3.7% (root mean square). Only one glass had Ti, and every one with nitrogen also had Mg, Sr, Sc, Y or La. The number density is the same quantity over the known mean mass, so it has the same errors. No deposited film was compared, and nor was any gap, formation energy or coordination number.", "properties": {"density": {"bar": "met", "least_change_taken_as_resolved": "8%"}, "number density": {"bar": "met", "least_change_taken_as_resolved": "8%"}}}, "density_g_per_cm3": {"mean": 2.706, "standard_error": 0.011}, "atoms_per_nm3": {"mean": 80.875, "standard_error": 0.317}, "mean_coordination": {"mean": 4.084, "standard_error": 0.005}, "formation_energy_ev_per_atom": {"mean": -2.302, "standard_error": 0.015}, "r2scan_gap_ev": {"mean": 3.756, "standard_error": 0.077}, "hse06_gap_ev": {"mean": 4.705, "standard_error": 0.086}, "each_glass_density_g_per_cm3": [2.662, 2.694, 2.752, 2.659, 2.657, 2.742, 2.717, 2.649, 2.743, 2.792, 2.705, 2.725, 2.66, 2.689, 2.749, 2.699], "neighbours": {"Al": {"O": {"number": 2.993, "distance_angstrom": 1.833}, "N": {"number": 1.259, "distance_angstrom": 1.894}}, "Si": {"O": {"number": 2.276, "distance_angstrom": 1.645}, "N": {"number": 1.725, "distance_angstrom": 1.732}}}, "small_cells": {"asked": 6, "relaxed": 6, "with_hse06": 6, "whose_relaxation_ended_early": 0, "with_crystalline_order": 0}, "run_times": ["a learned potential's quench at 7 K/ps in LAMMPS, 4 melts to a run, 4 runs (400 to 403 atoms): 4,763 to 5,131 s each on 4 vCPUs (AMD EPYC).", "a learned potential's quench of 6 small cells in LAMMPS (80 atoms): 261 s on 4 vCPUs (AMD EPYC).", "r²SCAN relaxation, 6 runs (80 atoms): 17 to 33 s each on 16 vCPUs (AMD EPYC, Intel Xeon).", "r²SCAN single point, 6 runs (80 atoms): 5 to 10 s each on 16 vCPUs (AMD EPYC).", "HSE06 single point, 6 runs (80 atoms): 11 to 16 s each on 16 vCPUs (AMD EPYC)."]}